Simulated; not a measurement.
{"material": "rutile TiO₂ with 2 Ga for Ti and 1 O vacancy in 24 formula units, in the lowest arrangement found, stress-free", "wanted": "its energy against competing phases", "series": ["rutile TiO₂ with 2 M for Ti and 1 O vacancy in 24 formula units, in the lowest arrangement found, stress-free: M changes", "rutile TiO₂ with n times 2 Ga for Ti and 1 O vacancy, in the lowest arrangement found, stress-free: the share changes"], "method": "Plane-wave PAW DFT in VASP 6.6.1 (a patched build, r10), at 0 K and without spin, in a neutral periodic cell, Ti₂₂Ga₂O₄₇. It has a cutoff of 600 eV, mostly the GW potentials, a correction for Pulay stress, and 4 k-points, moved a quarter of a step off Γ. The learned potential PET-MAD relaxed all 100 distinct arrangements of the added and missing atoms. It then searched for distortions from 222 shaken starts, and PBEsol relaxed its lowest 8 minima and went on from the lowest. The arrangements had two searches, of which the second and longer favoured symmetric ones, and replaced the first only if PBEsol put it 3 meV per formula unit lower. Each functional relaxed the atoms and the lattice itself, and went on downhill wherever a vibration at Γ was unstable, alone or with a strain, whose stiffness was taken from the learned potential. So only distortions with this cell's period were tried. Each other phase has its own search and relaxations, in a cell and on a k-mesh of its own. HSE06's energies are for the r²SCAN+rVV10 structures, as PBEsol's on a fine k-mesh plus the hybrid's change from it on a coarse one.", "definitions": "A formula unit is that of the undoped host, TiO₂, with its share of any added or missing atoms. Energies have no zero-point or thermal part, and no surfaces. A cell's framework is the bonds of the cations on Ti's sites, up to 1.3 times each one's mean length. The cell counts as its phase while it keeps most of the ideal framework's bonds, gains few others, and keeps roughly its shape, so it may be tilted, distorted, or rebuilt around a dopant. Coordinations are Hoppe's effective ones.", "known_errors": ["Against measurements, where the first method is judged by marks that were set beforehand.", "The enthalpy from undoped rutile to anatase, brookite and α-PbO₂-type TiO₂, in r²SCAN+rVV10, PBEsol, the LDA and HSE06: 3 changes are off by 169%, 287%, 240% and 305% of their mean size (mark 50%); the sign is right in 0, 0, 0 and 0 of 3 (mark 100%). That misses.", "Every method here puts undoped anatase, brookite and α-PbO₂-type TiO₂ below rutile, though all three are measured to lie above it.", "In four cases, finer k-meshes moved these energies by up to 1.5 meV per formula unit (6% of that difference), and HSE06's by up to 4 meV (1% of that one).", "A doped cell is one arrangement, and not an average over them. So the arrangement, and the cell's shape, can decide the sign of a change, and of a trend with the share.", "The learned potential slightly favours polar forms. Of the first 135 cells that were searched again from another seed, two ended lower, by 1 and 4 meV per formula unit. "], "the anatase phase's energy over the rutile one's, in meV per formula unit": {"r²SCAN+rVV10": 6.2, "PBEsol": -53.5, "LDA": -20.2, "HSE06": -86.7, "methods_agree_on_the_sign": "no"}, "changes": {"from": "rutile TiO₂, stress-free", "the anatase phase's energy over the rutile one's, in meV per formula unit": {"r²SCAN+rVV10": 10.5, "PBEsol": 9.3, "LDA": 14.4, "HSE06": 4.6, "methods_agree_on_the_sign": "yes"}}, "each_phase_in_r²SCAN+rVV10": {"rutile": {"space_group": "Amm2", "a_b_c_A": [4.582, 4.582, 2.956], "volume_per_formula_unit_A3": 31.02, "mean_bond_A_and_coordination": {"Ti": [1.949, 5.9], "Ga": [1.916, 4.9]}, "framework's_bonds": {"ideal": 141, "lost": 0, "new": 0}, "largest_shift_from_an_ideal_site_A": 0.32, "HSE06_gap_eV": 3.46}, "anatase": {"space_group": "Pm", "a_b_c_A": [3.748, 3.795, 9.639], "volume_per_formula_unit_A3": 34.28, "mean_bond_A_and_coordination": {"Ti": [1.939, 5.8], "Ga": [1.916, 5.0]}, "framework's_bonds": {"ideal": 141, "lost": 1, "new": 0}, "largest_shift_from_an_ideal_site_A": 0.91, "HSE06_gap_eV": 3.87}}, "run_times": ["a search with the learned potential PET-MAD, 2 runs (71 atoms): 445 to 574 s each on 16 vCPUs (Intel Xeon).", "a search with the learned potential PET-MAD, 2 runs (71 atoms): 775 to 989 s each on 32 vCPUs (AMD EPYC).", "PBEsol relaxation in VASP, 33 runs (71 atoms): 532 to 1,803 s each on 32 vCPUs (AMD EPYC, Intel Xeon).", "PBEsol forces on displaced atoms in VASP, 26 runs (71 atoms): 1,716 to 5,942 s each on 32 vCPUs (AMD EPYC, Intel Xeon).", "r²SCAN+rVV10 relaxation in VASP, 6 runs (71 atoms): 1,971 to 3,744 s each on 32 vCPUs (AMD EPYC).", "PBEsol permittivity and Born charges by perturbation theory in VASP, 3 runs (71 atoms): 4,126 to 7,613 s each on 32 vCPUs (AMD EPYC, Intel Xeon).", "r²SCAN+rVV10 forces on displaced atoms in VASP, 29 runs (71 atoms): 1,068 to 3,941 s each on 32 vCPUs (AMD EPYC, Intel Xeon).", "forces on a crystal that slides across the grid in VASP, with no result as it passed its time limit, 2 runs: 9,004 s each on 16 vCPUs (Intel Xeon).", "r²SCAN+rVV10 forces on a crystal that slides across the grid in VASP, 2 runs (71 atoms): 3,500 to 3,926 s each on 32 vCPUs (Intel Xeon).", "r²SCAN+rVV10 forces on a crystal that slides across the grid in VASP, 6 runs (71 atoms): 1,503 to 4,555 s each on 16 vCPUs (AMD EPYC, Intel Xeon).", "LDA relaxation in VASP, 5 runs (71 atoms): 501 to 1,280 s each on 32 vCPUs (AMD EPYC, Intel Xeon).", "LDA forces on displaced atoms in VASP, 18 runs (71 atoms): 579 to 3,173 s each on 32 vCPUs (AMD EPYC, Intel Xeon).", "r²SCAN+rVV10 relaxation under constant forces in VASP, 3 runs (71 atoms): 3,157 to 3,758 s each on 32 vCPUs (AMD EPYC).", "r²SCAN+rVV10 levels on a fine mesh in VASP (71 atoms): 4,556 s on 32 vCPUs (AMD EPYC).", "PBEsol relaxation under constant forces in VASP, 3 runs (71 atoms): 1,008 to 1,453 s each on 32 vCPUs (AMD EPYC).", "PBEsol levels on a fine mesh in VASP, 3 runs (71 atoms): 1,583 to 2,754 s each on 32 vCPUs (AMD EPYC).", "LDA permittivity and Born charges by perturbation theory in VASP (71 atoms): 7,047 s on 32 vCPUs (AMD EPYC).", "LDA relaxation under constant forces in VASP, 2 runs (71 atoms): 1,271 to 1,424 s each on 32 vCPUs (AMD EPYC).", "LDA levels on a fine mesh in VASP (71 atoms): 2,979 s on 32 vCPUs (Intel Xeon).", "HSE06 single point in VASP, 2 runs (71 atoms): 5,876 to 5,995 s each on 32 vCPUs (AMD EPYC).", "dielectric-dependent hybrid single point in VASP (71 atoms): 3,112 s on 32 vCPUs (AMD EPYC)."]}